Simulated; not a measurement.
{"step": "RhCl(CO)2* + Al* → Rh(CO)2* + AlCl*", "face": "Rh(100)", "about": "Part of a network of reactions for the thermal atomic layer deposition of Rh on itself. The slab was cut from the crystal at rev-vdW-DF2's lattice (a = 3.811 Å), and is 7.6 Å thick, with its lowest 60% of atoms held. In rev-vdW-DF2 its surface energy is 14% above that of the lowest face that was tried, (111). In rev-vdW-DF2's tests of this slab with Cl, CO and an adatom, a finer k-mesh than the energies' moved an energy of adsorption by up to 0.01 eV (0.6%), a wider cell (where the site was the same) by 0.007 eV (0.4%), and more held layers by 0.02 eV (1.1%), where the percentages are of those energies' mean size.", "method": "Plane-wave PAW DFT in our DFT code. rev-vdW-DF2 made the structures and vibrations, from starts that learned potentials proposed, and r²SCAN+rVV10, optB88-vdW and RPBE are single points on those structures. optB88-vdW is close kin to rev-vdW-DF2, so their agreement shows little, and RPBE has no dispersion, so it binds large fragments too weakly. A star marks what is adsorbed. Each fragment is alone in its cell on a clean face, where a film that grows is crowded and rough. Energies are electronic, with no zero-point energy unless they say so. The slab is Rh80, with its lowest 48 atoms held, in a cell of 1.16 nm² by 25 Å, with a dipole correction. Its k-mesh is 2×2 shifted for structures and 3×3 for energies, which are extrapolated from a Gaussian smearing of 0.2 eV. Each energy had a search for lower electronic states. rev-vdW-DF2's also tested for a magnet, and the other methods have spin only where it found one. Wavenumbers are with the slab held still, so by the reduced mass the stretch of a bond to one of its atoms is too low, by up to about half where that atom is much the lighter. Reactants and products are each at their lowest found, and apart, from runs that aren't among those timed here. For a metal complex that any cycle doses, a whole silane, H2, O2, O3 and N2O, that is only among the forms in which it lands from the gas. Atoms count as bonded within 1.22 times the sum of their covalent radii plus 0.1 Å, and hollows of different stacking aren't told apart.", "search": "The learned potential PET-MAD began 18 scans and 40 guesses with the bonds half made, and refined the lowest, which it also tried at 24 other places. Another learned potential climbed from 32 copies of the lowest tops. DFT tried 3 of the lowest paths, and a lower one may exist. Moves between sites and conformers are taken to be faster than the step. One calculator jumped between all these structures, which is the likely cause of any warning on its trajectory's energy.", "known_errors": ["Against 15 barriers of small molecules on Ru, Rh, Ir and NiAl, derived from measurements (three are those of functionals that match molecular beams, one of them RPBE), the mean absolute error was 0.41 eV (46% of the mean size) in rev-vdW-DF2, 0.50 (55%) in r²SCAN+rVV10, 0.35 (39%) in optB88-vdW and 0.16 (18%) in RPBE. On average rev-vdW-DF2 put the 7 from the gas 0.56 eV (77%) too low, the 5 splittings on the surface 0.29 eV (31%) too low and the 3 recombinations 0.28 eV (22%) too high. In rev-vdW-DF2, 29 differences between them of over 0.2 eV (0.87 on average) were 58% off, and 86% had the right sign. So rev-vdW-DF2 missed our pass mark (0.2 eV and 25%, with differences under 50% off and 85% right in sign). RPBE met it. Trends between faces are barely tested. No measured case had a halogen, a precursor or a large ligand, or was on Mo or a silicide.", "In all 26 whole reactions that were checked against tabulated enthalpies (of metal halides, carbonyls and RuO₄), all four methods put the way from the gaseous precursor to the film too far uphill, by a mean 1.6 to 1.9 eV a molecule (47% to 57% of the mean size). Their spread doesn't show this error, and how it's shared among the steps is unknown.", "A random 162 steps were searched again on PET-MAD alone, about three times as hard and from another seed. In rev-vdW-DF2 its top was over 0.1 eV lower (about 14% of a typical barrier) in 24, and that much higher in 11. Only 10 of the lower ones were converged saddles that lead to the products, and those were at most 0.5 eV lower.", "As a test of the program alone, VASP made r²SCAN+rVV10 single points on the same structures for 1099 steps of smaller fragments without spin. Its barriers differed from our DFT code's by a mean 0.004 eV (0.6% of their mean size), and by at most 0.03."], "outcome": "The top is a saddle that was converged on DFT's forces, with a negative curvature along its mode. DFT relaxations from its two sides gave the structures before and after it. Those could stop at 0.05 eV/Å, so either may be a shelf and no true minimum. The Rh–Cl distance is already 3.11 Å in the minimum before this saddle, which is past what counts as a bond. DFT also followed that first stretch, and its top lies 0.02 eV lower in rev-vdW-DF2.", "top_above_the_reactants_eV": {"rev-vdW-DF2": 0.16, "r²SCAN+rVV10": 0.2, "optB88-vdW": 0.15, "RPBE": 0.2, "range": "0.05 eV, 28% of their mean size (0.05 eV without RPBE)"}, "reaction_energy_eV": {"rev-vdW-DF2": -0.57, "r²SCAN+rVV10": -0.57, "optB88-vdW": -0.63, "RPBE": -1.01, "range": "0.44 eV, 63% of their mean size (0.06 eV without RPBE)", "signs": "agree"}, "rates": {"about": "By transition-state theory, at kT/h over the highest in free energy of the top and the two sides, with no tunnelling, diffusion or count of equivalent paths. Where two fragments meet, a constant is per site, and is to be multiplied by both coverages. The adsorbate's atoms vibrate harmonically on a rigid slab, with imaginary modes and those under 50 cm⁻¹ raised to that, which understates the entropy of what is loosely bound.", "°C": [200, 300, 400], "forward": {"rev-vdW-DF2_zero_point_change_to_the_top_eV": -0.01, "rev-vdW-DF2_prefactor_over_the_top_at_300_°C_per_s": "3.3e+12", "log10_rate_constant_per_s": {"rev-vdW-DF2": [10.8, 11.2, 11.4], "r²SCAN+rVV10": [10.4, 10.8, 11.1], "optB88-vdW": [11.0, 11.3, 11.5], "RPBE": [10.5, 10.9, 11.1], "range": [0.6, 0.5, 0.4], "range_without_RPBE": [0.6, 0.5, 0.4]}}, "backward": {"rev-vdW-DF2_zero_point_change_to_the_top_eV": -0.01, "rev-vdW-DF2_prefactor_over_the_top_at_300_°C_per_s": "1.0e+12", "log10_rate_constant_per_s": {"rev-vdW-DF2": [4.3, 5.6, 6.6], "r²SCAN+rVV10": [3.9, 5.3, 6.3], "optB88-vdW": [3.9, 5.3, 6.3], "RPBE": [-0.7, 1.6, 3.1], "range": [5.0, 4.0, 3.5], "range_without_RPBE": [0.4, 0.3, 0.3]}}}, "in_rev-vdW-DF2": {"apart": {"RhCl(CO)2*": "Rh to 4 Rh; C to 1 Rh (×2); Cl to 1 Rh", "Al*": "Al to 4 Rh", "AlCl*": "Al to 4 Rh", "Rh(CO)2*": "Rh to 4 Rh; C to 1 Rh (×2)"}, "along_the_path": {"before": {"eV_against_the_top_on_the_structures_mesh": -0.06, "parting_Rh1–Cl6_Å": 3.11, "forming_Cl6–Al7_Å": 3.19, "bonded": "Rh to 4 Rh; C to 1 Rh (×2); Cl to 2 Rh; Al to 4 Rh"}, "top": {"eV_against_the_top_on_the_structures_mesh": 0.0, "parting_Rh1–Cl6_Å": 3.47, "forming_Cl6–Al7_Å": 2.75, "bonded": "Rh to 4 Rh; C to 1 Rh (×2); Cl to 2 Rh; Al to 4 Rh"}, "after": {"eV_against_the_top_on_the_structures_mesh": -0.68, "parting_Rh1–Cl6_Å": 6.23, "forming_Cl6–Al7_Å": 2.1, "bonded": "Rh to 4 Rh; C to 1 Rh (×2); Al to 4 Rh"}}, "at_the_top": {"bonds_to_the_slab_Å": {"Rh1–Rh(s)": [2.56, 2.63, 2.65, 2.65], "C2–Rh(s)": [1.99], "C4–Rh(s)": [1.98], "Cl6–Rh(s)": [2.41, 2.71], "Al7–Rh(s)": [2.46, 2.48, 2.48, 2.49]}, "own_bonds_Å": {"Rh1–C2": 2.02, "C2–O3": 1.18, "Rh1–C4": 2.03, "C4–O5": 1.18, "Cl6–Al7": 2.75}, "bader_charge_e": 0.62, "bader_charges_e": {"Rh1": 0.22, "C2": 0.8, "O3": -1.08, "C4": 0.81, "O5": -1.07, "Cl6": -0.51, "Al7": 1.45}, "work_function_eV": {"clean": 5.37, "with_it": 5.47}, "d_band_centre_of_the_bonded_atoms_when_clean_eV": -1.69, "largest_move_of_a_slab_atom_Å": 0.19, "wavenumbers_cm-1": "104i 38 42 65 91 96 153 194 198 209 214 236 265 293 356 377 400 405 459 1805 1830", "structure_Å": "Rh1 0.00 0.00 1.82; C2 -1.49 -1.34 2.11; O3 -2.01 -1.79 3.07; C4 1.46 1.39 2.10; O5 1.98 1.85 3.05; Cl6 -1.67 3.02 2.21; Al7 -2.81 5.44 1.57; Rh(s) -1.41 1.37 0.08; Rh(s) -1.51 -1.38 0.13; Rh(s) 1.40 1.49 0.12; Rh(s) 1.29 -1.31 0.03; Rh(s) -1.36 4.09 0.08; Rh(s) -1.40 6.78 0.03; Rh(s) -4.15 4.07 0.01; Rh(s) -4.15 6.81 0.03"}}, "run_times": ["a search for a fragment's poses with the learned potential PET-MAD (86 atoms): 1,811 s on 16 vCPUs (Intel Xeon).", "a search for a step's saddles with the learned potential PET-MAD (87 atoms): 2,638 s on 16 vCPUs (Intel Xeon).", "rev-vdW-DF2 search for a saddle and its ends in our DFT code, with the learned potential PET-MAD choosing the steps, 2 runs (87 atoms): 1,014 to 2,152 s each on 16 vCPUs (AMD EPYC, Intel Xeon).", "rev-vdW-DF2 relaxation of a slab in our DFT code (80 atoms): 67 s on 16 vCPUs (Intel Xeon).", "rev-vdW-DF2 single point on a slab in our DFT code, with a search for lower electronic states, 3 runs (80 to 87 atoms): 36 to 509 s each on 16 vCPUs (AMD EPYC).", "r²SCAN+rVV10 single point on a slab in our DFT code, with a search for lower electronic states, 2 runs (80 to 87 atoms): 157 to 184 s each on 16 vCPUs (AMD EPYC).", "optB88-vdW single point on a slab in our DFT code, with a search for lower electronic states, 2 runs (80 to 87 atoms): 72 to 129 s each on 16 vCPUs (AMD EPYC, Intel Xeon).", "RPBE single point on a slab in our DFT code, with a search for lower electronic states, 2 runs (80 to 87 atoms): 145 to 153 s each on 16 vCPUs (Intel Xeon).", "searches for saddles and their ends with a learned potential, and not DFT (87 atoms): 24 s on one shared H100.", "rev-vdW-DF2 force constants of an adsorbate by finite differences in our DFT code, 2 runs (87 atoms): 480 to 746 s each on 16 vCPUs (AMD EPYC, Intel Xeon)."]}